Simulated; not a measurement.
{"formula": "SbAs3Se6", "space_group": "P2_1/m", "property": "point defect", "of": {"defect": "N on Se's site", "site": ["Se", "2e", 0.6041, 0.25, 0.437]}, "method": {"name": "r²SCAN+rVV10 supercell at one k-point, searched from several starting structures in PBEsol, corrected for its size, and set against HSE06's band edges", "program": "VASP 6.6.1, with our DFT code for the band edges and the permittivity, and pydefect 0.10.1 for the correction", "known_error": "Twenty-four acceptors' levels were 0.26 eV from measured ones on average, and mostly too deep; formation energies were 0.5 eV off for Schottky and Frenkel pairs, nearly all in halides, and a like calculation of neutral oxygen vacancies was 0.8 eV off."}, "notes": ["N₂ is taken as no richer than at 1000 K and 1 bar, and all else is at 0 K.", "Only the nearest neighbours are listed, so longer bonds may be left out.", "The remaining notes are on the crystal's structure and ground state.", "Without spin–orbit coupling, a narrow gap in r²SCAN+rVV10 of a compound of Sb, Te, Hg or Tl can be too wide as well as too narrow."], "caution": "Some of these results are doubtful; see the notes after them.", "structure": {"cell": {"a": 11.642, "b": 3.809, "c": 12.126, "beta": 107.32}, "sites": [["Sb", "2e", 0.1679, 0.25, 0.4781], ["As", "2e", 0.3645, 0.25, 0.947], ["As", "2e", 0.5882, 0.25, 0.6299], ["As", "2e", 0.9143, 0.25, 0.1488], ["Se", "2e", 0.14, 0.25, 0.9928], ["Se", "2e", 0.2532, 0.25, 0.2959], ["Se", "2e", 0.5602, 0.25, 0.8944], ["Se", "2e", 0.6041, 0.25, 0.437], ["Se", "2e", 0.7385, 0.25, 0.2149], ["Se", "2e", 0.984, 0.25, 0.6312]], "relaxed_in": "r²SCAN+rVV10", "starting_structure": "a calculated one from the Alexandria database"}, "values": {"host_band_gap_eV": 0.94, "stable_charges": [0, -1], "transition_levels": [{"charges": "0/-1", "above_valence_band_eV": 0.0, "below_conduction_band_eV": 0.94, "kind": "shallow acceptor"}], "formation_energy_with_fermi_level_at_valence_band_top_eV": {"+1": 3.48, "0": 2.71, "-1": 2.71}, "formation_energy_with_fermi_level_in_mid_gap_eV": 2.24, "growth_for_these_energies": {"favours_the_defect": "most", "chemical_potentials_from_elements_at_0_K_eV": {"N": -1.03, "Se": -0.23}, "in_equilibrium_with": ["the phases into which the crystal would decompose, in its place", "elemental As", "N₂ gas at 1000 K and 1 bar", "solid Sb₂Se₃ from the Materials Project"]}}, "ground_state": {"method": "r²SCAN+rVV10", "program": "our DFT code", "energy_above_hull_meV_per_atom": 27, "magnetic_order": "none"}, "notes_on_the_results": {"notes": ["Charges from +1 to −1 were calculated, in a supercell of 60 atoms whose images lie 11.4 Å apart. There, at one mean-value k-point, away from Γ, VASP relaxed ten defect structures with PBEsol, and then, with r²SCAN+rVV10, the best at each charge that the defect held. A relaxation stops, often at its first step in the second functional, once it is predicted to gain under 4 meV more in the first or 8 meV in the second, and that gain is counted. One that runs out of steps may have up to 50 meV left. The size correction (after Kumagai and Oba) uses a static permittivity of 16 to 118 by axis. Of three sites it is on the one that is lowest at a charge of −1, by 0.16 and 0.22 eV in PBEsol. Its other charges were started only there, and on another site its levels may differ. Of the six sites that Se has, only three were calculated.", "Aligned by the mean electrostatic potential, HSE06's valence-band top lies 0.15 eV below r²SCAN+rVV10's, and its conduction-band bottom 0.18 eV above r²SCAN+rVV10's, whose gap is 0.62 eV with the supercell's settings. These values leave out spin–orbit coupling, which narrows the ground state's gap by 0.02 eV. Unless it is said below, a deep level stays put while those edges move, so its depth changes by that edge's shift.", "The level (0/−1) is shallow: no deeper state of its hole was found by a search that began in PBEsol, and a hydrogen-like model with a calculated band mass of 0.57 free-electron masses binds it by under 0.01 eV. No positive state was found to be stable in the gap (though the crossing (+1/−1) lies only 0.38 eV inside the valence band).", "At a charge of −1, it has 3 As at 1.89 to 1.98 Å, where Se had 3 As at 2.40 to 2.87 Å, and lies 0.8 Å off the site.", "At a charge of +1 it or the atoms near it can rearrange, but the best such structure that was found misses being stable by 0.77 eV where it comes nearest: it has 1 Se at 1.83 Å and 2 Sb at 2.12 Å, where Se had 3 As at 2.40 to 2.87 Å (of which 3 As are now 3.67 to 4.81 Å away), and lies 2.4 Å off the site, and 2 Sb atoms have moved 0.7 Å off their sites.", "These energies put the crystal 27 meV per atom above its competing phases of other formulas, which is within the functional's error, so it is taken as level with them, which narrows the chemical potentials' range or fixes them."]}, "run_times": {"this_property": ["Our DFT code, r²SCAN single point (20 atoms, 18 k-points): 13 s on 4 vCPUs (AMD EPYC).", "Our DFT code, r²SCAN single point (20 atoms, 72 k-points): 13 s on 16 vCPUs (AMD EPYC).", "Our DFT code, r²SCAN single point with band energies, 3 runs (20 atoms, 48 k-points): from 11 s (bands at 24 k-points) to 31 s (bands at 92 k-points) on 16 vCPUs (AMD EPYC), summing to 55 s.", "Our DFT code, r²SCAN single point with band energies (20 atoms, 42 k-points, bands at 4 k-points): 30 s on 4 vCPUs (AMD EPYC).", "Our DFT code, HSE06 single point with band energies (20 atoms, 36 k-points, bands at 5 k-points): 81 min on 32 vCPUs (AMD EPYC).", "Our DFT code, r²SCAN DFPT Γ-point phonons, permittivity and Born charges with their ground state (20 atoms, 72 k-points, further k-points of its own for the field's response): 9.3 min on 16 vCPUs (AMD EPYC).", "Our DFT code, r²SCAN DFPT Γ-point phonons with their ground state (20 atoms, 320 k-points): 11 min on 16 vCPUs (AMD EPYC).", "pydefect, finite-size charge corrections, 9 runs: 2 to 3 s each on 4 vCPUs, summing to 23 s.", "Its runs, timed or not, include those on the perfect crystal, and any on an element, but not those behind its hull of competing phases."]}}